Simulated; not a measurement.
{"formula": "CuGaTe2", "space_group": "I-42d", "property": "pair of antisites", "of": {"defect": "Cu and Ga on each other's sites", "charge": 0}, "method": {"name": "r²SCAN+rVV10 supercell, relaxed in a fixed cell", "program": "dft", "known_error": "It wasn't checked against measurement; in our tests larger cells changed it by up to 0.52 eV, and may change it by more where the two atoms aren't neighbours or leave their sites."}, "notes": ["Two nearby atoms of unlike elements, from among Cu, Ga and Te, were exchanged in a supercell of 64 atoms that repeats every 12.0 Å, and all atoms were relaxed in the fixed cell.", "Only the neutral defect was calculated, though in a crystal with a gap a charged one may cost less.", "The values leave out spin–orbit coupling.", "The remaining notes are on the crystal's structure and ground state.", "r²SCAN+rVV10 puts Cu's and Ag's filled d levels too high, so such a compound's gap is typically 0.6 to 1.1 eV too narrow, and can close.", "With spin–orbit coupling a gap in r²SCAN+rVV10 is usually too narrow, so it needn't be nearer the real one than the gap without."], "caution": "The crystal's structure or ground state is in some doubt; see the notes after the results.", "structure": {"cell": {"a": 5.998, "c": 11.964}, "sites": [["Cu", "4a", 0, 0, 0], ["Ga", "4b", 0, 0, 0.5], ["Te", "8d", 0.2383, 0.25, 0.125]], "relaxed_in": "r²SCAN+rVV10", "starting_structure": "a calculated one from the Materials Project"}, "values": {"energy_to_exchange_two_nearby_atoms_eV": 0.82}, "ground_state": {"method": "r²SCAN+rVV10", "program": "dft", "energy_above_hull_meV_per_atom": 0, "magnetic_order": "none"}, "notes_on_the_results": {"notes": ["The cheapest pair that stays exchanged is Cu–Ga (4.24 Å), whose exchange takes 0.82 eV.", "The mean distance to the atoms that were nearest to each site goes from 2.55 to 2.65 Å with Ga on Cu's site (4 Te) and from 2.64 to 2.54 Å with Cu on Ga's site (4 Te).", "The crystal's gap in r²SCAN+rVV10 is 0.79 eV, and the swap leaves no level deep in it, and no free electrons or holes.", "A learned potential (PET-OMat) gave DFT its first guesses, and found no other low minimum by pushing the atoms around this pair, leaving aside any in which it goes back. Also relaxed: Cu–Te (2.55 Å), 3.43 eV higher; Ga–Te (4.99 Å), 3.97 eV higher; Ga–Te (4.94 Å), 4.00 eV higher; Ga–Te (4.91 Å), 4.10 eV higher; Cu–Te (5.04 Å), 4.32 eV higher. Ga–Te (2.64 Å), Cu–Te (4.95 Å) and Cu–Te (4.98 Å) don't count, since on relaxing one of the two atoms goes back to its own site, or to another site of its element, or a like atom takes the site that it left.", "The remaining notes are on the crystal's structure and ground state.", "Learned potentials relaxed some other structures of this formula and put them higher, and DFT didn't calculate them, so one may still be lower."]}, "run_times": {"this_property": ["The learned potential PET-OMat, relaxations of a supercell with an antisite pair, 2 runs (64 atoms): 32 s (3 defect positions) and 79 s (6 defect positions) on 16 vCPUs (AMD EPYC).", "r²SCAN+rVV10 relaxation in a fixed cell, 11 runs (64 atoms, 9 k-points): from 74 s (4 steps) to 4.2 min (15 steps) on 16 vCPUs (AMD EPYC), summing to 27 min.", "r²SCAN+rVV10 single point, 22 runs (64 atoms): from 90 s (9 k-points, spin-polarised) to 2.4 min (32 k-points) on 16 vCPUs (AMD EPYC), summing to 42 min.", "r²SCAN+rVV10 single point (8 atoms, 72 k-points): 7 s on 4 vCPUs (AMD EPYC 9R45).", "Together these used 19 vCPU-hours.", "Its runs, timed or not, include those on the perfect crystal."]}}